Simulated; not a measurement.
{"formula": "Sr6Sb3P", "space_group": "P2_1/c", "property": "electric field gradients and quadrupole couplings", "method": {"name": "r²SCAN+rVV10", "program": "dft", "known_error": "In our tests on 74 crystals, 83 quadrupole couplings of various elements lay typically 10% from the measured ones, and within 25% four times in five, though small ones can be far off."}, "notes": ["The gradients are for atoms at rest. Vzz is the tensor's principal value of largest size. A coupling is the size of eQVzz/h, for the isotope's tabulated quadrupole moment Q (Stone, IAEA, INDC(NDS)-0833, 2021). A site's number counts its element's sites in the structure's order.", "Spin–orbit coupling is left out, which can move the gradients at and beside Sb. In our tests it moved some heavy elements' by next to nothing, and Bi's in Bi₂Se₃ by over half.", "The remaining notes are on the crystal's structure and ground state.", "The gap in r²SCAN+rVV10 is typically 20 to 30% too narrow, by our tests."], "caution": "Some of these results are doubtful; see the notes after them.", "structure": {"cell": {"a": 7.975, "b": 8.538, "c": 13.829, "beta": 124.91}, "sites": [["Sr", "4e", 0.1312, 0.1809, 0.4355], ["Sr", "4e", 0.251, 0.6999, 0.4278], ["Sr", "4e", 0.3995, 0.0687, 0.2595], ["Sb", "2a", 0, 0, 0], ["Sb", "4e", 0.2227, 0.0772, 0.7478], ["P", "2d", 0.5, 0, 0.5]], "relaxed_in": "r²SCAN+rVV10", "starting_structure": "a calculated one from the Alexandria database"}, "values": {"sites": {"Sr1": {"Vzz_1e21_V_per_m2": -8.68, "asymmetry": 0.5, "isotope": "87Sr", "quadrupole_coupling_size_MHz": 64.0, "highest_NQR_line_MHz": 10.5}, "Sr2": {"Vzz_1e21_V_per_m2": -8.6, "asymmetry": 0.48, "isotope": "87Sr", "quadrupole_coupling_size_MHz": 63.4, "highest_NQR_line_MHz": 10.4}, "Sr3": {"Vzz_1e21_V_per_m2": 8.29, "asymmetry": 0.4, "isotope": "87Sr", "quadrupole_coupling_size_MHz": 61.1, "highest_NQR_line_MHz": 10.0}, "Sb1": {"Vzz_1e21_V_per_m2": 9.11, "asymmetry": 0.67, "Vzz_axis": "at 64° to its shortest bond (to Sr)", "isotope": "121Sb", "quadrupole_coupling_size_MHz": 120, "highest_NQR_line_MHz": 33.4}, "Sb2": {"Vzz_1e21_V_per_m2": -5.91, "asymmetry": 0.55, "Vzz_axis": "at 16° to its shortest bond (to Sr)", "isotope": "121Sb", "quadrupole_coupling_size_MHz": 77.6, "highest_NQR_line_MHz": 22.1}, "P": {"Vzz_1e21_V_per_m2": 1.89, "asymmetry": 0.83}}}, "ground_state": {"method": "r²SCAN+rVV10", "program": "dft", "energy_above_hull_meV_per_atom": 54, "magnetic_order": "none"}, "notes_on_the_results": {"notes": ["By Löwdin's projections, Sb1's p orbital along the axis of Vzz holds 1.35 electrons, and the two across it 1.39 each on average; Sb2's p orbital along the axis of Vzz holds 1.38 electrons, and the two across it 1.35 each on average. These counts move charge from anions to cations, so they compare only between sites with like neighbours, and to about 0.03 electron. In our tests an imbalance of under 0.2 electron followed the gradient poorly.", "Where the asymmetry is near 1, Vzz's sign and axis say little."]}, "run_times": {"this_property": ["r²SCAN+rVV10 single point with electric field gradients (20 atoms, 60 k-points): 18 s on 16 vCPUs (AMD EPYC).", "r²SCAN+rVV10 single point (20 atoms, 60 k-points): 30 s on 16 vCPUs (AMD EPYC).", "Together these used 13 vCPU-minutes."]}}